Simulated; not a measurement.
{"formula": "Sr3In2O6", "space_group": "I4/mmm", "property": "surface energy and band edges", "of": {"face": "(0 0 1)", "termination": "O, with Sr at 0.38 Å beneath it as cut"}, "method": {"name": "r²SCAN on a slab, with HSE06 for the band edges that are marked so", "program": "dft", "known_error": "In our tests on ten faces, ionisation energies were on average 0.4 eV off in HSE06 and 0.8 in r²SCAN, and up to 1.1 and 1.7 too low (MgO), and seven faces' affinities 0.3 and 0.4 eV off on average, and up to 0.9 and 1.2; the surface energy is untested."}, "notes": ["The cut breaks 11.8 Sr–O (2.36 Å) bonds per nm², for the two new faces together.", "The slab is bare and stoichiometric. A learned potential (PET-OMat) chose its cut and starting positions, from which r²SCAN relaxed it, with its middle held. A reconstruction may have been missed.", "The remaining notes are on the crystal's structure and ground state.", "The gap of an oxide of Zn, Cd, In or tetravalent Sn in r²SCAN is often half the real one."], "structure": {"cell": {"a": 4.12, "c": 20.378}, "sites": [["Sr", "2a", 0, 0, 0], ["Sr", "4e", 0, 0, 0.1828], ["In", "4e", 0, 0, 0.3997], ["O", "4e", 0, 0, 0.2984], ["O", "8g", 0, 0.5, 0.0806]], "relaxed_in": "r²SCAN", "starting_structure": "a calculated one from the Open Quantum Materials Database", "slab": {"atoms": 33, "thickness_A": 30.6, "surface_cell": {"a": 4.12, "b": 4.12, "gamma": 90.0}}}, "values": {"surface_energy_J_per_m2": 0.91, "ionisation_energy_eV": 4.61, "electron_affinity_eV": 3.16, "ionisation_energy_hse06_eV": 5.18, "electron_affinity_hse06_eV": 2.95, "gap_at_face_eV": 1.45, "tensile_surface_stress_averaged_over_directions_N_per_m": 0.6, "outer_atoms_move_out_from_slab_middle_A": {"O": 0.0}}, "ground_state": {"method": "r²SCAN", "program": "dft", "energy_above_hull_meV_per_atom": 81, "magnetic_order": "none"}, "run_times": {"this_property": ["The learned potential PET-OMat, first guess at the structure, which DFT may not use (11 atoms): 10 s on 4 vCPUs (AMD EPYC).", "The learned potential PET-OMat, screening and relaxations of candidate slabs, 3 runs (at most 128 atoms): from 75 s (1 face) to 8.7 min (13 faces) on 16 vCPUs (AMD EPYC), summing to 13 min.", "r²SCAN relaxation in a fixed cell, 2 runs (cell with vacuum, 6 steps): 16 s (22 atoms, 16 k-points) and 27 s (33 atoms, 8 k-points) on 16 vCPUs.", "r²SCAN single point, 4 runs: from 13 s (11 atoms, 60 k-points) to 48 s (33 atoms, 10 k-points, cell with vacuum) on 4 vCPUs, summing to 97 s.", "r²SCAN relaxation in a fixed cell, 6 runs (cell with vacuum): from 20 s (33 atoms, 8 k-points, 5 steps) to 66 s (55 atoms, 12 k-points, 9 steps) on 16 vCPUs (AMD EPYC), summing to 3.6 min.", "r²SCAN single point, 9 runs: from 15 s (33 atoms, 25 k-points, cell with vacuum) to 2.5 min (55 atoms, 70 k-points, cell with vacuum) on 16 vCPUs, summing to 6.3 min.", "r²SCAN single point, 5 runs: from 11 s (11 atoms, 70 k-points) to 40 s (33 atoms, 8 k-points, cell with vacuum) on 4 vCPUs, summing to 2.0 min.", "r²SCAN single point with band energies, 4 runs (cell with vacuum): from 39 s (33 atoms, 25 k-points, bands at 39 k-points) to 2.0 min (55 atoms, 21 k-points, bands at 24 k-points) on 16 vCPUs (AMD EPYC), summing to 4.7 min.", "r²SCAN single point with band energies, 2 runs (11 atoms, bands at 1 k-point): 6 s (49 k-points) and 8 s (147 k-points) on 4 vCPUs (Intel Xeon).", "HSE06 single point with band energies (11 atoms, 147 k-points, bands at 2 k-points): 28 s on 16 vCPUs (Intel Xeon).", "HSE06 single point, 3 runs (cell with vacuum): from 20 s (22 atoms, 9 k-points) to 75 s (33 atoms, 8 k-points) on 16 vCPUs (AMD EPYC), summing to 2.2 min.", "Together these used 8.4 vCPU-hours.", "These runs were for 4 cuts of its faces together."]}}